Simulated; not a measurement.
{"formula": "NH4K5Zn4Sn5S17", "space_group": "I-4m2", "property": "piezoelectric response", "method": {"name": "r²SCAN+rVV10, from the Berry phases and stresses of strained cells, the Born charges and the vibrations at Γ, at 0 K, with the response to a field in r²SCAN", "program": "dft", "known_error": "In our tests of r²SCAN on three crystals like wurtzite, d₃₃ was 2 to 20% from the measured one, and a soft crystal's coefficients, or those whose electrons' and atoms' parts largely cancel, can be much further off."}, "notes": ["The values leave out spin–orbit coupling.", "The remaining notes are on the crystal's structure and ground state.", "The gap in r²SCAN+rVV10 is typically 20 to 30% too narrow, by our tests."], "values": {"largest_longitudinal_e_C_per_m2": null, "largest_longitudinal_d_pC_per_N": null, "largest_shear_d_pC_per_N": null, "size_of_hydrostatic_d_pC_per_N": null, "largest_longitudinal_g_mV_m_per_N": null, "largest_thickness_coupling_k2_percent": null, "largest_shear_thickness_coupling_k2_percent": null, "largest_clamped_film_e31f_C_per_m2": null, "largest_harvesting_figure_GPa": null, "e_C_per_m2": null, "d_pC_per_N": null}, "structure": {"cell": {"a": 13.813, "c": 9.343}, "sites": [["K", "2a", 0, 0, 0], ["K", "8g", 0.2636, 0.2636, 0], ["Zn", "8i", 0.1386, 0, 0.3583], ["Sn", "2c", 0, 0.5, 0.25], ["Sn", "8i", 0.224, 0, 0.7285], ["N", "2d", 0, 0.5, 0.75], ["H", "8i", 0.44, 0, 0.1855], ["S", "2b", 0, 0, 0.5], ["S", "8i", 0.2825, 0, 0.4886], ["S", "8i", 0.3585, 0, 0.9022], ["S", "16j", 0.1363, 0.1428, 0.7872]], "relaxed_in": "r²SCAN+rVV10", "starting_structure": "a measured one from the Crystallography Open Database"}, "ground_state": {"method": "r²SCAN+rVV10", "program": "dft", "energy_above_hull_meV_per_atom": 17, "magnetic_order": "none"}, "notes_on_the_results": {"notes": ["No reliable coefficients were found. A vibration at Γ is imaginary, at 65i cm⁻¹, so in r²SCAN+rVV10 the crystal would distort, unless zero-point motion or heat holds it. The response to a strain is given only at a minimum. That vibration's kinetic energy is 90% H. Moving the atoms along the vibration at 65i cm⁻¹ would lower the space group to I-4."]}, "run_times": {"this_property": ["r²SCAN+rVV10 finite-difference Γ-point phonons with their ground state (36 atoms, 3×3×3 k-mesh): 15 min on 16 vCPUs (Intel Xeon).", "r²SCAN DFPT permittivity and Born charges with their ground state (36 atoms, 3×3×3 k-mesh, further k-points of its own for the field's response): 47 s on 16 vCPUs (AMD EPYC).", "Together these used 4.2 vCPU-hours."]}}